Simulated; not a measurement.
{"material": "Ta2B", "space_group": "I4/mcm (140)", "method": "Plane-wave PAW DFT in our DFT code, on a perfect, fully ordered crystal, which may really be disordered, or stable only at another pressure or temperature. The main method, r²SCAN, relaxed it at 0 K within its space group, and searched its primitive cell for a lower electronic or magnetic state. Its Fermi surface is in r²SCAN, PBEsol, LAK (the meta-GGA of Lebeda, Aschebrock and Kümmel), HSE06 and r²SCAN with spin–orbit coupling, all from that structure and any moments, with no further search. Spin–orbit coupling is left out unless it's named. The interpolated bands were cut into sheets at a row of energies, for a thermal mean at 295 K, and Chambers's formula was summed over the electrons' semiclassical orbits on them, without magnetic breakdown. Except in any section on phonons, the scattering isn't calculated. Every state is assumed to have either the same mean free path λ or the same relaxation time, whose size then cancels from the weak-field Hall coefficient.", "definitions": "The Hall tensor R is that of E = (R B) × J, and is negative for electrons. Its mean is a third of its trace. The Hall density is 1/|eR|, from that mean, and counts the carriers only for a single round pocket. ρλ is the resistivity times an equal path, and its mean is that of the mean conductivity. The Hall mobility is the size of the mean R over the mean resistivity, so in an anisotropic metal it mixes directions. It's left out where the anisotropy is extreme, or puts it above the mobility for every choice of axes. The ballistic conductance is per area of the named plane. x lies along a, y in the plane of a and b, and z at right angles to both.", "tests": "Our tests, as shares of a Hall tensor's largest component (or of 0.5e-10 m³/C, if that is more), for assumed scattering: in the main method, finer meshes and sheets moved about 4,000 metals' tensors at 0 K by a median 0.3%, about one in 100 by over 10%, and the worst by 56%. Our own sum over the triangles stands in for the orbits where the usual sheets failed, where ρλ differs over tenfold between directions, or where the tensors at 0 and 295 K lie very far apart. In PBEsol, VASP with BoltzTraP2 repeated 131 cells of up to 8 atoms within a median 2.5% for equal paths and 5% for equal times, though a tenth were over about 20% off, and the worst 73%. The finer settings moved the mean transverse magnetoresistance at 100 T nm by a median 0.3% of itself and up to 20%, where it's over 0.001%. HSE06's k-mesh is twice as coarse as the others', and neither it nor the phonons' meshes were tested.", "lab_check": "Our Hall coefficients missed their lab check, which was fixed beforehand for equal paths. In 15 nonmagnetic compounds at room temperature, two of them silicides and none an aluminide, the main method's differed from the measured ones by a median 59%, with one sign wrong, and 5 of 14 elements' signs were wrong too. For equal times the compounds' differed by 57%, with no sign wrong. With the phonons' own scattering they differed by 39%, with no sign wrong, in the 14 that gave a value. Most of the measurements are of films or were read off figures, and three doubtful ones were left out. Other studies of three of our worst misses, which we looked for only afterwards, differ from those used by up to tenfold and lie nearer to ours, so these figures may overstate our errors up to twofold.", "series": ["The B–Ta system: Hall coefficients", "Crystals in I4/mcm with 2 B and 4 X in the primitive cell: Hall coefficients", "Crystals in I4/mcm with 4 Ta and 2 X in the primitive cell: Hall coefficients"], "doubts": ["Some of these results are doubtful; see the notes after them."], "with_the_phonons'_scattering": {"method": "The linearised Boltzmann equation was solved at 295 K, at each functional's own 0 K lattice and without spin–orbit coupling, with harmonic phonons and their couplings from density-functional perturbation theory. It leaves out thermal expansion, anharmonicity, defects and all other scattering. The mean free path is ρλ over the resistivity, averaged over three axes.", "no_result": {"r²SCAN": "Its harmonic phonons have imaginary modes, of up to 19i meV, beside which the scattering has no converged value."}}, "Hall_coefficient_at_295_K_for_assumed_scattering_1e-10_m3_C": {"r²SCAN": {"equal_mean_free_paths": {"field along a": -1.44, "field along c": 0.401, "mean": -0.823}, "equal_relaxation_times": {"field along a": -1.3, "field along c": 1.1, "mean": -0.5}}, "PBEsol": {"equal_mean_free_paths": {"field along a": -1.6, "field along c": -0.132, "mean": -1.11}, "equal_relaxation_times": {"field along a": -1.48, "field along c": 0.716, "mean": -0.745}}, "LAK": {"equal_mean_free_paths": {"field along a": -1.13, "field along c": 1.14, "mean": -0.376}, "equal_relaxation_times": {"field along a": -1.03, "field along c": 1.79, "mean": -0.092}}, "HSE06": {"equal_mean_free_paths": {"field along a": -1.45, "field along c": 1.02, "mean": -0.628}, "equal_relaxation_times": {"field along a": -1.27, "field along c": 1.45, "mean": -0.36}}, "r²SCAN with spin–orbit coupling": {"equal_mean_free_paths": {"field along a": -2.1, "field along c": 0.965, "mean": -1.08}, "equal_relaxation_times": {"field along a": -0.771, "field along c": 3.15, "mean": 0.536}}}, "its_mean_for_equal_paths": {"sign": "All 5 methods with a value have it negative, though they share that assumption.", "range_across_methods_1e-10_m3_C": 0.734, "as_percent_of_their_mean_size": 91.0, "equal_times_give_the_opposite_sign_in": ["r²SCAN with spin–orbit coupling"]}, "from_that_mean": {"r²SCAN": {"sign": "as of electrons", "Hall_density_1e22_per_cm3": 7.59, "Hall_density_per_atom": 1.03, "Hall_mobility_for_each_nm_of_path_cm2_V_s": 0.68}, "PBEsol": {"sign": "as of electrons", "Hall_density_1e22_per_cm3": 5.62, "Hall_density_per_atom": 0.762, "Hall_mobility_for_each_nm_of_path_cm2_V_s": 0.943}, "LAK": {"sign": "as of electrons", "Hall_density_1e22_per_cm3": 16.6, "Hall_density_per_atom": 2.25, "Hall_mobility_for_each_nm_of_path_cm2_V_s": 0.305}, "HSE06": {"sign": "as of electrons", "Hall_density_1e22_per_cm3": 9.94, "Hall_density_per_atom": 1.35, "Hall_mobility_for_each_nm_of_path_cm2_V_s": 0.507}}, "by_band_in_r²SCAN_for_equal_paths": {"about": "The bands near the Fermi level, upwards in energy, but for those with next to no part. Two that a screw axis sticks together on a face of the zone count as one.", "bands": [{"percent_of_the_conductivity": 39.7, "part_of_the_mean_Hall_coefficient_1e-10_m3_C": 0.832}, {"percent_of_the_conductivity": 60.3, "part_of_the_mean_Hall_coefficient_1e-10_m3_C": -1.65}]}, "magnetoresistance": {"about": "The rise of the resistivity in a field, in % and to no finer than 0.001, for equal paths. It depends only on the field times the path. A mean is over fields and currents along x, y and z. These values have no lab check.", "transverse_mean": {"r²SCAN": {"100 T nm": 1.1, "1000 T nm": 30.0}, "PBEsol": {"100 T nm": 1.1, "1000 T nm": 30.0}, "LAK": {"100 T nm": 1.2, "1000 T nm": 31.0}, "HSE06": {"100 T nm": 1.1, "1000 T nm": 31.0}, "r²SCAN with spin–orbit coupling": {"100 T nm": 0.85, "1000 T nm": 26.0}}, "longitudinal_mean": {"r²SCAN": {"100 T nm": 0.86, "1000 T nm": 23.0}, "PBEsol": {"100 T nm": 0.83, "1000 T nm": 21.0}, "LAK": {"100 T nm": 0.94, "1000 T nm": 25.0}, "HSE06": {"100 T nm": 0.87, "1000 T nm": 24.0}, "r²SCAN with spin–orbit coupling": {"100 T nm": 0.6, "1000 T nm": 21.0}}, "in_r²SCAN_at_100_T_nm": {"field along x": {"current along x": 1.2, "current along y": 1.7, "current along z": 0.8}, "field along y": {"current along x": 1.7, "current along y": 1.2, "current along z": 0.8}, "field along z": {"current along x": 0.8, "current along y": 0.8, "current along z": 0.29}}}, "Fermi_surface": {"r²SCAN": {"rho_lambda_1e-16_ohm_m2": {"along a": 17.5, "along c": 7.48, "mean": 12.1}, "mean_speed_1e5_m_s": 5.33, "ballistic_conductance_1e15_S_m2": {"(001)": 0.805, "(100)": 0.479, "(110)": 0.461, "(101)": 0.729, "(111)": 0.669}}, "PBEsol": {"rho_lambda_1e-16_ohm_m2": {"along a": 16.5, "along c": 7.5, "mean": 11.8}, "mean_speed_1e5_m_s": 5.02, "ballistic_conductance_1e15_S_m2": {"(001)": 0.807, "(100)": 0.5, "(110)": 0.486, "(101)": 0.741, "(111)": 0.685}}, "LAK": {"rho_lambda_1e-16_ohm_m2": {"along a": 18.9, "along c": 7.31, "mean": 12.4}, "mean_speed_1e5_m_s": 5.49, "ballistic_conductance_1e15_S_m2": {"(001)": 0.816, "(100)": 0.455, "(110)": 0.434, "(101)": 0.724, "(111)": 0.659}}, "HSE06": {"rho_lambda_1e-16_ohm_m2": {"along a": 19.4, "along c": 7.21, "mean": 12.4}, "mean_speed_1e5_m_s": 6.2, "ballistic_conductance_1e15_S_m2": {"(001)": 0.823, "(100)": 0.445, "(110)": 0.425, "(101)": 0.727, "(111)": 0.66}}, "r²SCAN with spin–orbit coupling": {"rho_lambda_1e-16_ohm_m2": {"along a": 18.7, "along c": 7.95, "mean": 12.9}, "mean_speed_1e5_m_s": 5.07, "ballistic_conductance_1e15_S_m2": {"(001)": 0.756, "(100)": 0.449, "(110)": 0.429, "(101)": 0.685, "(111)": 0.628}}}, "at_0_K": {"Hall_coefficient_1e-10_m3_C": {"r²SCAN": {"equal_mean_free_paths": {"field along a": -1.1, "field along c": 0.331, "mean": -0.62}, "equal_relaxation_times": {"field along a": -0.922, "field along c": 0.945, "mean": -0.299}}}, "largest_change_of_a_component_with_finer_meshes_and_sheets_in_r²SCAN": {"equal_mean_free_paths": {"1e-10_m3_C": 0.006, "percent_of_the_largest_component": 0.5}, "equal_relaxation_times": {"1e-10_m3_C": 0.003, "percent_of_the_largest_component": 0.3}}}, "copper_calculated_likewise": {"Hall_coefficient_at_295_K_1e-10_m3_C": {"with_the_phonons'_scattering": {"r²SCAN": -0.399, "PBEsol": -0.389, "RPBE": -0.477}, "equal_mean_free_paths": {"r²SCAN": -0.357, "PBEsol": -0.358, "LAK": -0.35, "HSE06": -0.375}, "equal_relaxation_times": {"r²SCAN": -0.452, "PBEsol": -0.453, "LAK": -0.444, "HSE06": -0.472}}, "transverse_magnetoresistance_at_100_T_nm_percent": {"r²SCAN": 0.027, "PBEsol": 0.027, "LAK": 0.027, "HSE06": 0.028}}, "structure_in_r²SCAN": {"conventional_cell": {"lengths_A": [5.7863, 5.7863, 4.8635], "angles_deg": [90.0, 90.0, 90.0]}, "primitive_vectors_A": [[-2.8931, 2.8931, 2.4317], [2.8931, -2.8931, 2.4317], [2.8931, 2.8931, -2.4317]], "fractional_sites": [["Ta", 0.6668, 0.1668, 0.8335], ["Ta", 0.3332, 0.8332, 0.1665], ["Ta", 0.1668, 0.3332, 0.5], ["Ta", 0.8332, 0.6668, 0.5], ["B", 0.25, 0.25, 0.0], ["B", 0.75, 0.75, 0.0]]}, "notes_on_the_results": {"doubts": ["In HSE06 the program warned of a possible lower state, with a gap or unpaired spins, though true metals can get that warning too. None was searched for.", "Its lattice has imaginary harmonic phonons at 295 K in r²SCAN, of up to 19i meV. Whether the real crystal keeps this structure wasn't calculated.", "In r²SCAN its ρλ differs 2.3-fold between directions, so a polycrystal's Hall coefficient can lie far from this mean."]}, "run_times": ["r²SCAN relaxation of the crystal, with a search for lower electronic states, in our DFT code (6 atoms): 166 s on 32 vCPUs (AMD EPYC).", "r²SCAN Fermi sheets at 295 K, with their orbits in a magnetic field, in our DFT code (6 atoms): 196 s on 16 vCPUs (AMD EPYC).", "r²SCAN Fermi sheets at 0 K, with their orbits in a magnetic field, in our DFT code, 2 runs (6 atoms): 27 to 102 s each on 16 vCPUs (AMD EPYC 9755, Intel Xeon).", "PBEsol Fermi sheets at 295 K, with their orbits in a magnetic field, in our DFT code (6 atoms): 174 s on 16 vCPUs (Intel Xeon).", "LAK Fermi sheets at 295 K, with their orbits in a magnetic field, in our DFT code (6 atoms): 174 s on 16 vCPUs (AMD EPYC).", "HSE06 Fermi sheets at 295 K, with their orbits in a magnetic field, in our DFT code (6 atoms): 331 s on 16 vCPUs (AMD EPYC 9755).", "r²SCAN with spin–orbit coupling Fermi sheets at 295 K, with their orbits in a magnetic field, in our DFT code (6 atoms): 224 s on 16 vCPUs (Intel Xeon).", "r²SCAN phonons and their Hall coefficient, in our DFT code (6 atoms): 3,801 s on 32 vCPUs (Intel Xeon)."]}